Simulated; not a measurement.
{"formula": "Sc6Os7Al16", "space_group": "Fm-3m", "property": "plasma frequency and Fermi velocity", "method": {"name": "r²SCAN", "program": "The DFT code and BoltzTraP2 26.3.1", "known_error": "In our tests on 28 metals, its plasma frequencies missed the measured ones by 13% in the median and were mostly too high, most of all in the magnets Fe and FeSn, at 1.7 and 2.6 times the measured."}, "notes": ["BoltzTraP2 interpolated the bands from 752 irreducible k-points. The sums over the Fermi surface are at 300 K, without spin–orbit coupling. The plasma frequency is Drude's, unscreened. All electrons are taken to have one mean free path λ, which isn't calculated. Correlations that make electrons heavier are left out."], "structure": {"cell": {"a": 12.341}, "sites": [["Sc", "24e", 0.2856, 0, 0], ["Os", "4a", 0, 0, 0], ["Os", "24d", 0, 0.25, 0.25], ["Al", "32f", 0.1211, 0.1211, 0.1211], ["Al", "32f", 0.3366, 0.3366, 0.3366]], "relaxed_in": "r²SCAN", "starting_structure": "a calculated one from the Materials Project"}, "values": {"plasma_frequency_eV": 2.57, "rms_fermi_velocity_1e5_m_per_s": 3.17, "resistivity_times_mean_free_path_1e-16_ohm_m2": 26.0}, "ground_state": {"method": "r²SCAN", "program": "dft", "energy_above_hull_meV_per_atom": 3, "magnetic_order": "none"}, "notes_on_the_results": {"notes": ["On their own k-mesh, these sums have 0.41 states per eV and atom at the Fermi level.", "The remaining notes are on the crystal's structure and ground state.", "Spin–orbit coupling takes the ground state's density of states at the Fermi level from 0.44 to 0.55 per eV per atom."]}, "run_times": {"this_property": ["r²SCAN single point with band energies, 11 runs (29 atoms, 5×5×5 k-mesh): from 13 s (bands at 16 k-points) to 85 s (bands at 752 k-points) on 16 vCPUs (AMD EPYC), summing to 7.4 min.", "BoltzTraP2, band interpolation and Boltzmann transport, 6 runs (29 atoms): from 3 s (10 bands, 16 irreducible k-points) to 17 s (10 bands, 752 irreducible k-points) on 4 vCPUs (AMD EPYC), summing to 35 s.", "Together these used 2.0 vCPU-hours."]}}